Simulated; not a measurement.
{"formula": "LiCoFeO4", "space_group": "Imma", "property": "relaxed structure and formation energy", "method": {"name": "r²SCAN+U (U = 2.3 eV on Co and 2.5 eV on Fe)", "program": "dft", "known_error": "On oxides and halides with a U in our tests, it missed measured formation enthalpies by 0.03 eV per atom and volumes by 1% on average. Its competing phases and elements may have used any of our builds. Put on one zero, their energies agreed within 0.13 meV per atom in nine of ten, but about one magnetic run in fifty ended in another state."}, "notes": ["A learned potential took the relaxation's first steps, and DFT finished it. No distortion of lower symmetry was looked for, except any that an order of spins or orbitals brings, so the crystal may be unstable against one.", "The hull is built from a list of measured and predicted phases of these elements, in the same method. Most of those were relaxed by a learned potential and then loosely by DFT, which in a few left the potential's cell as it was.", "The energies of the metals with a U, and of O₂, F₂ and Cl₂, each have a shift that is fitted to measured formation enthalpies.", "A label such as O1 counts that element's sites, in the structure's order.", "The formation energy is relative to bcc Li, Co's fitted energy, Fe's fitted energy and O₂'s fitted energy.", "The relaxed crystal is itself among the listed phases, one from the Materials Project.", "Its gap is called direct or indirect in the zone of the magnetic cell, which is twice as large as the crystal's primitive cell and folds its bands.", "In our tests on oxides, the gap in r²SCAN with a U missed measured ones by 0.5 eV on average, and was about as often too wide as too narrow.", "r²SCAN+U can choose the wrong magnetic order, or give one to a crystal that really has none."], "caution": "Some of these results are doubtful; see the notes after them.", "structure": {"cell": {"a": 5.685, "b": 5.723, "c": 7.878}, "sites": [["Li", "4e", 0, 0.25, 0.6285], ["Co", "4c", 0.25, 0.25, 0.25], ["Fe", "4a", 0, 0, 0], ["O", "8h", 0, 0.0279, 0.2348], ["O", "8i", 0.2211, 0.25, 0.0079]], "relaxed_in": "r²SCAN+U (U = 2.3 eV on Co and 2.5 eV on Fe)", "before_relaxation": {"source": "a calculated one from the Materials Project", "space_group": "Imma", "cell": {"a": 5.776, "b": 5.922, "c": 8.268}, "sites": [["Li", "4e", 0, 0.25, 0.6196], ["Co", "4c", 0.25, 0.25, 0.25], ["Fe", "4a", 0, 0, 0], ["O", "8h", 0, 0.0385, 0.2469], ["O", "8i", 0.2333, 0.25, 0.021]]}}, "values": {"formation_energy_eV_per_atom": -1.524, "energy_above_hull_meV_per_atom": 56, "band_gap_eV": 1.71, "gap_is_direct": true, "least_direct_gap_eV": 1.71, "density_g_per_cm3": 4.81, "volume_Å3_per_atom": 9.15, "magnetic_order": "antiferromagnetic", "kind_of_order_is_decided_in_this_method": true, "net_moment_μB_per_formula_unit": 0.0, "dimensions_of_bonding": 3, "is_polar": false, "nearest_neighbours_Å": {"Fe–O": 1.86, "Co–O": 1.91, "Li–O": 1.92}, "neighbours": {"Li": "4 O at 1.92 Å [LiO₄ tetrahedron]", "Co": "6 O at 1.91 Å [CoO₆ octahedron, angles 83 to 97°]", "Fe": "6 O (2 at 1.86 and 4 at 1.91 Å) [FeO₆ octahedron, angles 83 to 97°]", "O1": "1 Fe at 1.86 Å, 2 Co at 1.91 Å and 1 Li at 1.92 Å", "O2": "2 Fe at 1.91 Å, 1 Co at 1.91 Å and 1 Li at 1.92 Å"}, "shortest_distances_of_other_pairs_Å": {"Co–Fe": 2.82, "Co–Co": 2.84, "Fe–Fe": 2.86, "Li–Fe": 3.26, "Li–Co": 3.3, "Li–Li": 3.43}, "lowest_mixture_of_other_formulas": [{"formula": "LiCoO2", "space_group": "R-3m", "share_of_atoms": 0.457, "formation_energy_eV_per_atom": -1.699, "structure_is_from": "the Materials Project"}, {"formula": "LiFe5O8", "space_group": "P4_332", "share_of_atoms": 0.4, "formation_energy_eV_per_atom": -1.789, "structure_is_from": "the Materials Project"}, {"formula": "O2", "share_of_atoms": 0.076}, {"formula": "Co3O4", "space_group": "Fd-3m", "share_of_atoms": 0.067, "formation_energy_eV_per_atom": -1.309, "structure_is_from": "the Materials Project"}], "energy_above_that_mixture_meV_per_atom": 56}, "notes_on_the_results": {"notes": ["Through its 4 O, Li shares corners with 6 Co and 6 Fe. Through its 6 O, Co shares edges with 2 Co and 4 Fe, and corners with 6 Li. Through its 6 O, Fe shares edges with 4 Co and 2 Fe, and corners with 6 Li.", "Learned potentials relaxed some other structures of this formula and put them higher, and DFT didn't calculate them, so one may still be lower. Of those with another symmetry than this one, the nearest is in space group P4_322, and is estimated to lie about 70 meV per atom higher.", "Occupations of the d shells' natural orbitals, out of 1 for each spin, with U = 2.3 eV on Co and 2.5 eV on Fe: Co, 0.99 × 3, 0.34, 0.33 in both spins; Fe, majority 1.00, 0.99 × 2, 0.57, 0.52 and minority 0.98, 0.42, 0.31, 0.13, 0.11.", "The electrons with a U may settle in several states, and this is the lowest that a search found in this cell."]}, "run_times": {"relaxation_and_ground_state": ["The learned potential PET-OMat, first guess at the structure, which DFT may not use (14 atoms): 7 s on 4 vCPUs (AMD EPYC).", "r²SCAN+U single point, 35 runs: from 10 s (14 atoms, 48 k-points, light settings) to 98 s (28 atoms, 24 k-points, spin-polarised, light settings) on 4 vCPUs (Intel Xeon), summing to 21 min.", "r²SCAN+U single point, 6 runs (spin-polarised): from 15 s (14 atoms, 5×5×5 k-mesh, light settings) to 49 s (14 atoms, 384 k-points) on 16 vCPUs (Intel Xeon), summing to 2.7 min.", "r²SCAN+U search for the lowest filling of the orbitals, 5 runs (spin-polarised, light settings): from 91 s (28 atoms, 18 k-points) to 7.3 min (14 atoms, 16 k-points) on 4 vCPUs (Intel Xeon), summing to 25 min.", "r²SCAN+U relaxation, 5 runs (spin-polarised): from 26 s (14 atoms, 5×5×5 k-mesh, 6 steps) to 2.4 min (14 atoms, 300 k-points, 11 steps) on 16 vCPUs, summing to 4.5 min.", "r²SCAN+U single point with band energies, 3 runs (28 atoms, 150 k-points, spin-polarised): from 26 s (bands at 13 k-points) to 57 s (bands at 73 k-points) on 16 vCPUs (Intel Xeon), summing to 1.9 min.", "Together these used 5.5 vCPU-hours."]}}